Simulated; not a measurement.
{"formula": "Ca3(PO4)2", "space_group": "R-3m", "property": "point defect", "of": {"defect": "O vacancy", "site": ["O", "18h", 0.1602, 0.8398, 0.567]}, "method": {"name": "r²SCAN supercell at one k-point, searched from several starting structures in PBEsol, corrected for its size, and set against HSE06's band edges", "program": "VASP 6.6.1, with our DFT code for the band edges and the permittivity, and pydefect 0.10.1 for the correction", "known_error": "Seven anion vacancies' levels were 0.6 eV from measured ones on average; formation energies were 0.5 eV off for Schottky and Frenkel pairs, nearly all in halides, and a like calculation of neutral oxygen vacancies was 0.8 eV off."}, "notes": ["The remaining notes are on the crystal's structure and ground state.", "The measured crystal that matches it was made under high pressure, and may be only metastable at normal pressure.", "A real form can lie above another if it is made at high pressure or temperature. DFT can also misrank two forms, as r²SCAN puts rutile above anatase, and hcp Co above bcc.", "The gap in r²SCAN is typically 20 to 30% too narrow, by our tests."], "caution": "Some of these results are doubtful; see the notes after them.", "values": {"host_band_gap_eV": 7.48, "stable_charges": [2, 0], "further_charges_may_be_stable": true, "transition_levels": [{"charges": "+2/0", "above_valence_band_eV": 3.41, "below_conduction_band_eV": 4.08}], "formation_energy_with_fermi_level_at_valence_band_top_eV": {"+2": -5.55, "+1": -1.64, "0": 1.26}, "formation_energy_with_fermi_level_in_mid_gap_eV": 1.26, "growth_for_these_energies": {"favours_the_defect": "most", "chemical_potentials_from_elements_at_0_K_eV": {"O": -3.97}, "in_equilibrium_with": ["solid Ca₁₀O(PO₄)₆ from the Materials Project", "solid CaP₇ (structure by analogy)"]}, "opposite_growth": {"chemical_potentials_from_elements_at_0_K_eV": {"O": -1.1}, "in_equilibrium_with": ["O₂ gas at 1000 K and 1 bar"], "adds_to_formation_energy_eV": 2.87}}, "structure": {"cell": {"a": 5.245, "c": 18.638}, "sites": [["Ca", "3a", 0, 0, 0], ["Ca", "6c", 0, 0, 0.2032], ["P", "6c", 0, 0, 0.4051], ["O", "6c", 0, 0, 0.3233], ["O", "18h", 0.1602, 0.8398, 0.567]], "relaxed_in": "r²SCAN", "starting_structure": "a measured one from the Crystallography Open Database"}, "ground_state": {"method": "r²SCAN", "program": "our DFT code", "energy_above_hull_meV_per_atom": 15, "magnetic_order": "none"}, "notes_on_the_results": {"notes": ["Charges from +2 to −4 were calculated, in a supercell of 78 atoms whose images lie 10.1 Å apart. There, at one mean-value k-point, away from Γ, VASP relaxed 16 defect structures with PBEsol, and then, with r²SCAN, the best at each charge that the defect held. A relaxation stops, often at its first step in the second functional, once it is predicted to gain under 4 meV more in the first or 8 meV in the second, and that gain is counted. One that runs out of steps may have up to 50 meV left. The size correction (after Kumagai and Oba) uses a static permittivity of 9 to 35 by axis. Of two sites it is on the one that is lowest at a charge of +2, by 1.42 eV in PBEsol. Its other charges were started only there, and on another site its levels may differ.", "Aligned by the mean electrostatic potential, HSE06's valence-band top lies 0.82 eV below r²SCAN's, and its conduction-band bottom 0.34 eV above r²SCAN's, whose gap is 6.32 eV with the supercell's settings. Unless it is said below, a deep level stays put while those edges move, so its depth changes by that edge's shift.", "The level (+2/0) takes more than one electron at once (negative U), and there the charge +1 lies 0.50 eV higher.", "At a charge of +2, its nearest P (at first 1.55 Å away) moves about 0.75 Å outwards. At a charge of 0, its nearest P (at first 1.55 Å away) moves about 0.1 Å inwards. At a charge of −4, one O atom nearby moves 1.4 Å away from the site, and then has 1 P at 1.80 Å and 4 Ca at 2.28 to 2.60 Å.", "At a charge of −2 it or the atoms near it can rearrange, but the best such structure that was found misses being stable by 0.38 eV where it comes nearest: one O atom nearby moves 1.6 Å away from the site, and then has 1 P at 1.73 Å and 4 Ca at 2.33 to 2.53 Å.", "At a charge of −4 the defect has more electrons than its kind usually holds. The extra electrons may be trapped on the host's atoms beside it, and no run shows whether they would be lower if trapped far away.", "A charge more negative than −2 would be unusual for this defect, and isn't counted. Whether a charge more negative than 0 is stable isn't known, since that turns on an energy that this method can't give.", "These numbers aren't settled, and are only for information. With the Fermi level at the valence-band top, the formation energy came out at 8.00 eV at a charge of −1, 14.12 eV at −2, 20.55 eV at −3 and 26.22 eV at −4. Counted from the valence-band top, the runs put the level (0/−4) at 6.24 eV.", "O₂ is taken as no richer than at 1000 K and 1 bar, and all else is at 0 K. With the Fermi level less than 2.78 eV above the valence-band top its energy is below zero, so it would form until it had pushed the Fermi level back.", "Only the nearest neighbours are listed, so longer bonds may be left out. HSE06 often makes so wide a gap too narrow, by a few tenths of an eV or, in the widest, by over 2 eV, so levels may lie further from one edge or both than is given, and one just inside the true gap may be missed. The edges' error also passes into the formation energies of charged states, and of those with a shallow or localised carrier.", "The remaining notes are on the crystal's structure and ground state.", "The crystal lies 15 meV per atom above another structure of this formula, one from the Materials Project in space group R3."]}, "run_times": {"this_property": ["Our DFT code, r²SCAN single point (13 atoms, 108 k-points): 6 s on 4 vCPUs (Intel Xeon).", "Our DFT code, HSE06 single point with band energies (13 atoms, 36 k-points, bands at 1 k-point): 14 s on 16 vCPUs (AMD EPYC).", "Our DFT code, r²SCAN single point with band energies (13 atoms, 196 k-points, bands at 4 k-points): 7 s on 4 vCPUs (Intel Xeon).", "Our DFT code, r²SCAN DFPT Γ-point phonons, permittivity and Born charges with their ground state (13 atoms, 108 k-points, further k-points of its own for the field's response): 18 s on 16 vCPUs (AMD EPYC).", "pydefect, finite-size charge corrections, 20 runs: 2 to 4 s each on 4 vCPUs, summing to 51 s.", "Its runs, timed or not, include those on the perfect crystal, and any on an element, but not those behind its hull of competing phases."]}}